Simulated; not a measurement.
{"formula": "Ti2CoAl3", "space_group": "P6_3/mmc", "property": "electric field gradients and quadrupole couplings", "method": {"name": "r²SCAN", "program": "dft", "known_error": "In our tests on 74 crystals, none a known magnet or with a U, 83 quadrupole couplings lay typically 10% from the measured ones, but small ones can be far off, and in four salts with nearly degenerate d orbitals Fe's Mössbauer splittings were mostly 1.6 to 3 times too large."}, "notes": ["The gradients are for atoms at rest. Vzz is the tensor's principal value of largest size. A coupling is the size of eQVzz/h, for the isotope's tabulated quadrupole moment Q (Stone, IAEA, INDC(NDS)-0833, 2021).", "The gradients are those of the magnetic state, whose order, uneven filling of the orbitals or slight distortion can give a site a gradient or an asymmetry that the structure's symmetry forbids. Where it makes a site's atoms differ, the largest is given. An NQR line leaves out the hyperfine field of that order, which would split it.", "The remaining notes are on the crystal's structure and ground state.", "r²SCAN puts the magnetic metals Cr, Fe and Co too low in energy beside many of their compounds, so one that has been made can seem unstable, most of all where that element is among its competing phases.", "r²SCAN can give a metal moments that are too large, or that the real one lacks, and can choose the wrong order."], "caution": "Some of these results are doubtful; see the notes after them.", "values": {"sites": {"Ti": {"Vzz_1e21_V_per_m2": 0.65, "asymmetry": 0.0, "isotope": "49Ti", "quadrupole_coupling_size_MHz": 3.87, "highest_NQR_line_MHz": 0.829}, "Co": {"Vzz_1e21_V_per_m2": -0.09, "asymmetry": 0.0, "isotope": "59Co", "quadrupole_coupling_size_MHz": 0.875, "highest_NQR_line_MHz": 0.187}, "Al": {"Vzz_1e21_V_per_m2": -1.38, "asymmetry": 0.5, "Vzz_axis": "along c", "isotope": "27Al", "quadrupole_coupling_size_MHz": 4.9, "highest_NQR_line_MHz": 1.41}}}, "structure": {"cell": {"a": 5.096, "c": 7.868}, "sites": [["Ti", "4f", "1/3", "2/3", 0.0633], ["Co", "2a", 0, 0, 0], ["Al", "6h", 0.8334, 0.6668, 0.25]], "relaxed_in": "r²SCAN", "starting_structure": "a calculated one from the Alexandria database"}, "ground_state": {"method": "r²SCAN", "program": "dft", "energy_above_hull_meV_per_atom": 51, "magnetic_order": "ferromagnetic"}, "notes_on_the_results": {"notes": ["By Löwdin's projections, Al's p orbital along the axis of Vzz holds 1.00 electrons, and the two across it 0.80 each on average. These counts move charge from anions to cations, so they compare only between sites with like neighbours, and to about 0.03 electron. In our tests an imbalance of under 0.2 electron followed the gradient poorly.", "At Ti and Co, a coarser mesh of k-points may change the gradient by up to a quarter, or by 0.04 × 10²¹ V/m² where it is small."]}, "run_times": {"this_property": ["r²SCAN single point with electric field gradients, 2 runs (12 atoms, spin-polarised): 22 s (700 k-points) and 36 s (1,352 k-points) on 16 vCPUs (AMD EPYC).", "r²SCAN single point (12 atoms, 700 k-points, spin-polarised): 27 s on 16 vCPUs (AMD EPYC).", "Together these used 23 vCPU-minutes."]}}